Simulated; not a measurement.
{"formula": "Sr3Ca2Al9", "space_group": "R-3m", "property": "relaxed structure and formation energy", "method": {"name": "r²SCAN", "program": "dft", "known_error": "On alloys and other crystals with few anions or none in our tests, it missed measured formation enthalpies by 0.05 eV per atom and volumes by 1.5% on average. Its competing phases and elements may have used any of our builds. Put on one zero, their energies agreed within 0.13 meV per atom in nine of ten, but about one magnetic run in fifty ended in another state."}, "notes": ["A learned potential took the relaxation's first steps, and DFT finished it. No distortion of lower symmetry was looked for, except any that an order of spins or orbitals brings, so the crystal may be unstable against one.", "The hull is built from a list of measured and predicted phases of these elements, in the same method. Most of those were relaxed by a learned potential and then loosely by DFT, which in a few left the potential's cell as it was.", "The states at the Fermi level are averaged over about 0.1 eV.", "A label such as Sr1 counts that element's sites, in the structure's order.", "The formation energy is relative to fcc Sr (ferromagnetic in r²SCAN, unlike the real metal; the moments lower that metal by about 8 meV per Sr atom), fcc Ca and fcc Al.", "Our list of phases has no other structure of this formula, so none was compared."], "values": {"formation_energy_eV_per_atom": -0.309, "energy_above_hull_meV_per_atom": 15, "cohesive_energy_eV_per_atom": 3.3, "band_gap_eV": 0.0, "states_at_fermi_level_per_eV_per_atom": 0.38, "unenhanced_sommerfeld_coefficient_mJ_per_K2_per_mol_of_atoms": 0.89, "density_g_per_cm3": 2.89, "volume_Å3_per_atom": 24.06, "magnetic_order": "none", "dimensions_of_bonding": 3, "is_polar": false, "nearest_neighbours_Å": {"Al–Al": 2.68, "Ca–Al": 3.16, "Sr–Al": 3.37}, "neighbours": {"Sr1": "12 Al (6 at 3.61 and 6 at 3.82 Å) and 6 Ca at 3.78 Å", "Sr2": "12 Al (3 at 3.37 and 9 at 3.39 Å), 1 Ca at 3.45 Å and 3 Sr at 3.54 Å", "Ca": "10 Al (1 at 3.16, 6 at 3.34 and 3 at 3.36 Å) and 4 Sr (1 at 3.45 and 3 at 3.78 Å)", "Al1": "6 Al at 2.91 Å and 6 Sr at 3.39 Å [icosahedron]", "Al2": "3 Al at 2.68 Å, 4 Ca (1 at 3.16 and 3 at 3.36 Å) and 3 Sr at 3.61 Å", "Al3": "6 Al at 2.68 to 2.95 Å, 2 Ca at 3.34 Å and 4 Sr (1 at 3.37, 2 at 3.39 and 1 at 3.82 Å) [icosahedron]"}, "lowest_mixture_of_other_formulas": [{"formula": "CaAl2", "space_group": "Fd-3m", "share_of_atoms": 0.429, "formation_energy_eV_per_atom": -0.363, "structure_is_from": "the Materials Project"}, {"formula": "Sr7Al10", "space_group": "R-3m", "share_of_atoms": 0.304, "formation_energy_eV_per_atom": -0.29, "structure_is_by_analogy": true}, {"formula": "SrAl2", "space_group": "Imma", "share_of_atoms": 0.268, "formation_energy_eV_per_atom": -0.3, "structure_is_from": "the Materials Project"}], "energy_above_that_mixture_meV_per_atom": 15}, "structure": {"cell": {"a": 5.783, "c": 34.896}, "sites": [["Sr", "3a", 0, 0, 0], ["Sr", "6c", 0, 0, 0.1835], ["Ca", "6c", 0, 0, 0.2823], ["Al", "3b", 0, 0, 0.5], ["Al", "6c", 0, 0, 0.373], ["Al", "18h", 0.1633, 0.8367, 0.0989]], "relaxed_in": "r²SCAN", "before_relaxation": {"source": "a calculated one, made by putting other elements into a structure from the Materials Project or the Crystallography Open Database and relaxing it with the learned potential PET-OMat", "space_group": "R-3m", "cell": {"a": 5.809, "c": 34.958}, "sites": [["Sr", "3a", 0, 0, 0], ["Sr", "6c", 0, 0, 0.1836], ["Ca", "6c", 0, 0, 0.2816], ["Al", "3b", 0, 0, 0.5], ["Al", "6c", 0, 0, 0.3729], ["Al", "18h", 0.1626, 0.8374, 0.0986]]}}, "notes_on_the_results": {"notes": ["No moments survive from a start with parallel spins."]}, "run_times": {"relaxation_and_ground_state": ["The learned potential PET-MAD, first guess at the structure, which DFT may not use (14 atoms): 13 s on 4 vCPUs (AMD EPYC).", "r²SCAN single point, 3 runs (14 atoms): from 8 s (100 k-points, light settings) to 14 s (32 k-points, spin-polarised) on 4 vCPUs (AMD EPYC), summing to 33 s.", "r²SCAN single point (14 atoms, 338 k-points): 7 s on 16 vCPUs (AMD EPYC).", "r²SCAN relaxation (14 atoms, 196 k-points, 4 steps): 8 s on 16 vCPUs (AMD EPYC).", "r²SCAN single point with band energies (14 atoms, 196 k-points, bands at 94 k-points): 12 s on 16 vCPUs (AMD EPYC).", "Together these used 10 vCPU-minutes."]}}